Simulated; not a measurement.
{"formula": "Ba2ZrS4", "space_group": "I4/mmm", "property": "point defect", "of": {"defect": "Zr vacancy"}, "method": {"name": "HSE06 supercell at one k-point, with the atoms held where r²SCAN+rVV10 left them after a search in PBEsol, and corrected for its size", "program": "VASP 6.6.1, with our DFT code for the band gap and the permittivities, and pydefect 0.10.1 for the correction", "known_error": "This sort of defect wasn't checked systematically, but donors' levels deeper than 0.1 eV were 0.3 eV from measured ones on average, and anion vacancies' 0.5 eV."}, "notes": ["Charges from +2 to −4 were calculated, in a supercell of 56 atoms whose images lie 9.9 Å apart. There, at one mean-value k-point, away from Γ, VASP relaxed 44 defect structures with PBEsol, and then, with r²SCAN+rVV10, the best at each charge that the defect held. A relaxation stops, often at its first step in the second functional, once it is predicted to gain under 4 meV more in the first or 8 meV in the second, and that gain is counted. One that runs out of steps may have up to 50 meV left. The size correction (after Kumagai and Oba) uses a static permittivity of 17 to 47 by axis.", "VASP then ran HSE06 on six of the defect's structures and on the perfect cell, with the atoms held. Those are the states that were stable in r²SCAN or might become so, and the hybrid hasn't tested any other charge. The valence-band top is the perfect cell's highest level, moved by r²SCAN's step from its k-point to the true top, and the gap of 1.4 eV is HSE06's by our DFT code.", "At a charge of −2 or above, the vacancy's holes can bond the anions around it in many ways. So further starting structures brought those anions together, or moved one towards the empty site. The most promising new structures, if any, were also relaxed in r²SCAN+rVV10, and count where it finds them clearly lower. A still lower one isn't ruled out.", "Only the nearest neighbours are listed, so longer bonds may be left out."], "caution": "Some of these results are doubtful; see the notes after them.", "structure": {"cell": {"a": 4.959, "c": 15.761}, "sites": [["Ba", "4e", 0, 0, 0.3582], ["Zr", "2a", 0, 0, 0], ["S", "4c", 0, 0.5, 0], ["S", "4e", 0, 0, 0.1636]], "relaxed_in": "r²SCAN+rVV10", "starting_structure": "a calculated one from the Materials Project"}, "values": {"host_band_gap_eV": 1.36, "stable_charges": [2, 0], "transition_levels": [{"charges": "+2/0", "above_valence_band_eV": 1.15, "below_conduction_band_eV": 0.2}]}, "ground_state": {"method": "r²SCAN+rVV10", "program": "our DFT code", "energy_above_hull_meV_per_atom": 0, "magnetic_order": "none"}, "notes_on_the_results": {"notes": ["The perfect crystal gains by a distortion that a defect or a carrier set off in another calculation, so it is probably unstable at 0 K, and these numbers are for the undistorted form.", "As the Fermi level rises through the gap, the defect's charge goes from +2 to 0. (+2/0) lies 1.15 eV above the valence-band top and 0.20 eV below the conduction-band bottom. It takes more than one electron at once (negative U), and there the charge +1 lies 0.19 eV higher by a hydrogen-like estimate. No negative state was found to be stable in the gap (though the crossing (0/−2) lies only 0.08 eV inside the conduction band).", "Counting from the valence-band top, the study from r²SCAN+rVV10's energies, in the same gap, has (+2/0) at 1.09 eV.", "At a charge of 0, one S atom nearby moves 2.0 Å towards the site, and then has 2 S at 2.07 Å. At a charge of +2, one S atom nearby moves 1.6 Å, and then has 2 S at 2.06 Å, while one other S atom moves 1.3 Å towards the site, and 4 atoms have between them formed 3 S–S bonds of 2.06 Å.", "The remaining notes are on the crystal's structure and ground state.", "At its size, the gap in r²SCAN+rVV10 is typically 20 to 40% too narrow, by our tests, and can be under half the real one."]}, "run_times": {"this_property": ["Our DFT code, r²SCAN single point, 2 runs (7 atoms): 6 s (75 k-points) and 11 s (243 k-points) on 4 vCPUs (AMD EPYC).", "Our DFT code, r²SCAN single point with band energies, 3 runs (7 atoms, 147 k-points): from 7 s (bands at 4 k-points) to 12 s (bands at 66 k-points) on 4 vCPUs (AMD EPYC), summing to 28 s.", "Our DFT code, HSE06 single point with band energies (7 atoms, 72 k-points, bands at 1 k-point): 32 s on 16 vCPUs (AMD EPYC).", "Our DFT code, r²SCAN DFPT Γ-point phonons, permittivity and Born charges with their ground state (7 atoms, 147 k-points, 1,176-point k-mesh for the density and further k-points of its own for the field's response): 52 s on 16 vCPUs (AMD EPYC).", "Our DFT code, r²SCAN DFPT Γ-point phonons with their ground state (7 atoms, 512 k-points): 44 s on 16 vCPUs (AMD EPYC).", "pydefect, finite-size charge corrections, 48 runs: 2 to 4 s each on 4 vCPUs, summing to 2.0 min.", "Its runs, timed or not, include those on the perfect crystal, and the semilocal search for the defect's structures."]}}